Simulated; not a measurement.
{"formula": "Ag2CdSiTe4", "space_group": "I-42m", "property": "point defect", "of": {"defect": "Cd on Ag's site"}, "method": {"name": "HSE06 supercell at one k-point, with the atoms held where r²SCAN+rVV10 left them after a search in PBEsol, and corrected for its size", "program": "VASP 6.6.1, with our DFT code for the band gap and the permittivities, and pydefect 0.10.1 for the correction", "known_error": "This sort of defect wasn't checked systematically, but donors' levels deeper than 0.1 eV were 0.3 eV from measured ones on average, and anion vacancies' 0.5 eV."}, "notes": ["Charges from +1 to −1 were calculated, in a supercell of 48 atoms whose images lie 11.7 Å apart. There, at one mean-value k-point, away from Γ, VASP relaxed eight defect structures with PBEsol, and then, with r²SCAN+rVV10, the best at each charge that the defect held. A relaxation stops, often at its first step in the second functional, once it is predicted to gain under 4 meV more in the first or 8 meV in the second, and that gain is counted. One that runs out of steps may have up to 50 meV left. The size correction (after Kumagai and Oba) uses a static permittivity of 11.0 to 12.1 by axis.", "Only the nearest neighbours are listed, so longer bonds may be left out.", "A shallow level's depth isn't the hybrid's own, since the model takes its mass and permittivity from the study in r²SCAN.", "The remaining notes are on the crystal's structure and ground state.", "r²SCAN+rVV10 puts Cu's and Ag's filled d levels too high, so such a compound's gap is typically 0.6 to 1.1 eV too narrow, and can close.", "With spin–orbit coupling a gap in r²SCAN+rVV10 is usually too narrow, so it needn't be nearer the real one than the gap without."], "caution": "Some of these results are doubtful; see the notes after them.", "values": {"host_band_gap_eV": 1.11, "stable_charges": [1, 0], "transition_levels": [{"charges": "+1/0", "above_valence_band_eV": 1.1, "below_conduction_band_eV": 0.01, "kind": "shallow donor"}]}, "structure": {"cell": {"a": 6.269, "c": 12.613}, "sites": [["Ag", "4d", 0, 0.5, 0.25], ["Cd", "2a", 0, 0, 0], ["Si", "2b", 0, 0, 0.5], ["Te", "8i", 0.2276, 0.2276, 0.3785]], "relaxed_in": "r²SCAN+rVV10", "starting_structure": "a calculated one, made by putting other elements into a structure from the Materials Project or the Crystallography Open Database and relaxing it with the learned potential PET-OMat"}, "ground_state": {"method": "r²SCAN+rVV10", "program": "our DFT code", "energy_above_hull_meV_per_atom": 13, "magnetic_order": "none"}, "notes_on_the_results": {"notes": ["VASP then ran HSE06 on two of the defect's structures and on the perfect cell, with the atoms held. Those are the states that were stable in r²SCAN or might become so, and the hybrid hasn't tested any other charge. The valence-band top is the perfect cell's highest level, moved by r²SCAN's step from its k-point to the true top, and the gap of 1.1 eV is HSE06's by our DFT code. These values leave out spin–orbit coupling, which narrows the ground state's gap by 0.19 eV.", "As the Fermi level rises through the gap, the defect's charge goes from +1 to 0. (+1/0) is shallow: no deeper state of its electron was found, and a hydrogen-like model with a calculated band mass of 0.12 free-electron masses binds it by roughly 0.012 eV. No negative state was found to be stable in the gap.", "Counting from the valence-band top, the study from r²SCAN+rVV10's energies, in the same gap, has (+1/0) shallow, about 0.012 eV from the conduction-band bottom by a hydrogen-like model.", "At a charge of +1, it has 4 Te at 2.83 Å, where Ag had 4 Te at 2.75 Å.", "In HSE06 some of the charge is in a band at a charge of 0, so that state is left out.", "At a charge of −1 the extra electrons spread widely from each of the search's usual starting structures that settled in PBEsol, whose conduction band lies too low. So four distorted starting structures were relaxed again at a k-point where that band lies 0.32 eV higher. None gave a settled structure with those electrons localised in the gap. A DX centre isn't ruled out.", "These further numbers aren't settled. A state at a charge of 0 isn't counted, since some of the charge is in a band. If it is counted, then by HSE06's own states, at +1 and 0, (+1/0) lies 0.39 eV inside the conduction band. The energy of so spread an electron depends on the cell. At its one k-point, the perfect crystal's lowest empty level lies 0.66 eV above the conduction-band bottom, and the electron gains up to 0.09 eV by exchange with itself."]}, "run_times": {"this_property": ["Our DFT code, r²SCAN single point, 2 runs (8 atoms): 8 s (36 k-points) and 8 s (147 k-points) on 4 vCPUs (AMD EPYC).", "Our DFT code, r²SCAN single point with band energies, 5 runs (8 atoms): from 7 s (5×5×5 k-mesh, bands at 11 k-points) to 16 s (5×5×5 k-mesh, bands at 61 k-points) on 4 vCPUs, summing to 55 s.", "Our DFT code, HSE06 single point with band energies (8 atoms, 75 k-points, bands at 2 k-points): 79 s on 16 vCPUs (AMD EPYC).", "Our DFT code, HSE06 single point (8 atoms, 75 k-points): 25 s on 16 vCPUs (Intel Xeon 6975P-C).", "Our DFT code, r²SCAN DFPT Γ-point phonons, permittivity and Born charges with their ground state (8 atoms, 147 k-points, further k-points of its own for the field's response): 4.5 min on 4 vCPUs (Intel Xeon 6975P-C).", "pydefect, finite-size charge corrections, 10 runs: 2 to 3 s each on 4 vCPUs, summing to 24 s.", "Its runs, timed or not, include those on the perfect crystal, and the semilocal search for the defect's structures."]}}